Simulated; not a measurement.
{"formula": "LaCu2GeSi", "space_group": "I4mm", "property": "optical response and colour of a metal", "method": {"name": "r²SCAN", "program": "dft", "known_error": "In our tests on 21 metals, its reflectance near 633 nm missed the measured one by 4 percentage points in the median, but by 19 to 28 in copper, TiN and AuAl₂, and in an earlier test by 38 in VN."}, "notes": ["The spectrum is that of independent particles, without local fields or spin–orbit coupling. The free electrons' damping isn't calculated, but taken as 0.1 eV. The transitions between bands are smeared by 0.1 eV, and their lifetimes, which would smooth peaks and dips, are left out.", "A reflectance is a flat surface's at normal incidence, and the colour is that of its mirror reflection in daylight. They and ε are means over polarisations. The film is free-standing and has that mean ε, and the sunlight is AM1.5G. The sphere is far smaller than the wavelength, and a value for a range is a mean over photon energy. The dip is the lowest clear local minimum from 390 to 750 nm, and its place is only rough.", "r²SCAN puts the filled d bands of Cu too high, so any transitions from them begin too low, in a true metal by some tenths of an eV. r²SCAN misplaces the f levels of La, so the transitions from or to them are unreliable.", "The lowest plasmon is taken as the first energy at which ε₁ rises through zero with an ε₂ under 2, or under 5 if that zero is sharp. The strongest peak of energy loss can lie far higher. Over 8 eV ε₁ often grazes zero, so the plasmon can be many eV wide, and another zero could have counted. Its energy hasn't been tested against measurement."], "structure": {"cell": {"a": 4.188, "c": 10.002}, "sites": [["La", "2a", 0, 0, 0], ["Cu", "4b", 0, 0.5, 0.2454], ["Ge", "2a", 0, 0, 0.378], ["Si", "2a", 0, 0, 0.6272]], "relaxed_in": "r²SCAN", "starting_structure": "a calculated one from the Open Quantum Materials Database"}, "values": {"unscreened_plasma_energy_of_free_electrons_eV": 5.02, "least_unscreened_plasma_energy_over_polarisations_eV": 4.94, "polarisation_of_plasmon_and_onset": "none, as they are those of the mean ε", "lowest_plasmon_eV": 14.83, "interband_onset_eV": null, "reflectance_percent": {"450 nm": 47, "550 nm": 46, "633 nm": 48, "650 nm": 49}, "permittivity_at_633_nm": {"ε1": 1.7, "ε2": 16}, "dip_in_reflectance": {"wavelength_nm": 570, "reflectance_percent": 46}, "interband_ε2": {"0.5 eV": 11, "0.75 eV": 17, "1 eV": 18, "1.25 eV": 22, "1.5 eV": 19, "2 eV": 15, "3 eV": 14, "5 eV": 10}, "colour_CIELAB": {"L*": 74, "a*": -1, "b*": 0, "C*": 1}, "sunlight_absorbed_by_an_opaque_piece_percent": 47, "daylight_through_a_10_nm_film_percent": 28, "width_of_hyperbolic_range_eV": 0.0, "absorption_of_a_small_sphere_in_water_um2_per_um3": {"400 to 700 nm": 15, "700 to 1350 nm": 6.8}, "mean_interband_ε2_from_800_to_2500_nm": 18}, "ground_state": {"method": "r²SCAN", "program": "dft", "energy_above_hull_meV_per_atom": 0, "magnetic_order": "none"}, "notes_on_the_results": {"notes": ["The free electrons' plasma energy is 5.02 eV (4.9 across c and 5.2 along c). The mean ε₁ first rises through zero at 1.07 eV, but with an ε₂ of 21 that is too damped to count as a plasmon. The lowest zero that is sharp, or has little loss, is the plasmon at 14.83 eV.", "Up to 8 eV, the mean ε₂ of the transitions between bands has local peaks of 22 at 1.3 eV and 9.9 at 5.1 eV. It is already over 1 at 0.3 eV, the lowest energy that is looked at, so no onset is given. A clear window, in which it stays under 1 just above the plasmon, is looked for only where the plasmon lies under 5 eV.", "At 633 nm, by axis, ε is 3.5 + 15i across c and −1.9 + 18i along c. Depending on the polarisation, it reflects 45% across c and 54% along c, a contrast of 9 points.", "The absorption of a small sphere of it in water has no strong, clear peak between 0.5 and 5 eV, but rises to 44 μm² per μm³ by 5 eV. The sphere's plasmon needs ε₁ near −3.5 and a small ε₂.", "From 1.37 eV to 3.47 eV, ε₁ is negative for one polarisation and positive for another, and that is the widest of several such stretches. But to count as hyperbolic it has to be larger in size than ε₂ in both, and no such range is 0.05 eV wide. Within that stretch it comes nearest at 3.29 eV, where ε is 2.2 + 15i across c and −1.6 + 11i along c."]}, "run_times": {"this_property": ["r²SCAN single point with independent-particle optics (5 atoms, 864 k-points, 73 bands, k·p interpolation between the k-points): 79 s on 4 vCPUs (AMD EPYC)."]}}